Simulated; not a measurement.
{"material": "amorphous SiO₂/largely crystalline HfO₂ with an oxide layer of 50% Ge and 50% Tl", "family": "dipole layers between amorphous silica and largely crystalline hafnia", "design": {"dopant": "Tl", "codopant": "Ge", "share": 50}, "added_cations_1e14_per_cm2": {"Ge": 3.63, "Tl": 3.63}, "method": "Learned potentials made this structure. NEP89 quenched the two films, and PET-MAD relaxed them, and then, with every mass set to 25 u, melted the middle of the stack at 5000 K, held it at 3200 K for 4.5 ps, cooled it to 1400 K in 9 ps and then to 100 K, and relaxed it. r²SCAN at 500 eV (PAW, Γ point, dipole correction) then relaxed it for up to 12 steps, towards 0.12 eV/Å. Atoms tagged 0 stayed where the potentials put them, and those tagged 2 moved as one body. The undoped stacks' and crystalline oxides' values were calculated beforehand in the DFT code, with the same PAW files. A threshold shift is the vacuum step of a blank, which is the same stack with a layer of HfO₂, less this stack's.", "check_against_measurements": "This method missed its check: for six elements, differences between mean shifts were 0.32 V off, where 0.25 was allowed and predicting no change gives 0.44. That supports a large change's direction, and not its size. The other quantities are unchecked. No measured shift was compared for Ge. No measured shift was compared for Tl.", "limits": "There is no silicon channel, gate metal or fixed charge, and the layer was put at the interface by hand. The potentials have no explicit long-range electrostatics. PET-MAD's energies favour large dipoles more than r²SCAN's do, so it probably exaggerates differences between layers. The slab's free faces can set its gap. The melt's height is fixed by an assumed volume for each oxide, which the added thickness mostly repeats.", "note": "This is one small glass. Its step scatters from glass to glass by 0.6 to 1.2 V, depending on the layer, so only the mean of many is a prediction. A state's shares are as the DFT code divides it among the atoms, and another division would give other shares.", "zero_of_the_shifts": "The blank only adds HfO₂ to HfO₂, which should shift nothing, yet its vacuum step lies 0.26 ± 0.05 V from that of the stack with no layer, for an unknown cause. So the zero of these shifts is unsure by about that much, and those from the blank were mostly more negative than the measured ones.", "threshold_shift_of_all_cells_V": {"mean": -0.809, "standard_error": 0.084, "cells": 128, "mean_from_the_stack_with_no_layer": -0.544}, "r2SCAN": {"vacuum_step_hafnia_less_silica_eV": -1.539, "slab_gap_eV": 2.258, "highest_filled_state_shares": {"Si": 0.04, "O": 0.68, "Hf": 0.0, "Tl": 0.28, "Ge": 0.0}, "lowest_empty_state_shares": {"Si": 0.01, "O": 0.47, "Hf": 0.21, "Tl": 0.17, "Ge": 0.13}, "threshold_shift_V": 0.272, "largest_force_left_eV_per_angstrom": 0.11, "dopants": {"Ge": {"effective_coordination_number": 3.96, "oxygen_bond_angstrom": 1.757, "share_of_its_oxygens_on_Si": 0.4, "share_of_its_oxygens_on_Hf": 0.53}, "Tl": {"effective_coordination_number": 3.91, "oxygen_bond_angstrom": 2.63, "share_of_its_oxygens_on_Si": 0.87, "share_of_its_oxygens_on_Hf": 0.2}}, "Si_O_Si_bridges": 40, "oxygens_on_one_Si": 16, "O_O_bonds": 0}, "structure_from_the_learned_potentials": {"cell_angstrom": [10.5, 10.5, 29.0], "elements": "Si O Si O O O O O O Si O O Si O O O Si O O O Si O O O Si O O O O O Si O Si Si Si Si Si Si O O O O O Si Si O O O Si O O Si O Si Si O O Si O Si O O O O Si O O O O O Si O O O O Hf O O O O Hf O O Hf O Hf Hf O O O O O Hf O Hf O Hf O Hf Hf Hf O Hf O Hf O Hf O Hf O O Hf O O Hf O Hf O O O O O O Hf Hf Hf Hf O O O O Hf O O O O O O O O O Hf O O O O Tl Ge Ge O O O Tl Tl Ge O Tl O O Ge O O", "tags": "110101100111101110000000111110101111000111001001001010011001101110010001122221121222121211112112111212122211222112112211121112211222222211112212111111111111111111", "positions_angstrom": [[7.692, 3.803, 9.692], [5.561, 0.081, 10.682], [9.562, 9.841, 6.466], [0.309, 5.548, 10.606], [8.583, 8.67, 5.858], [9.176, 3.539, 10.376], [0.117, 0.619, 11.697], [3.155, 3.699, 8.021], [9.185, 4.072, 5.761], [2.022, 3.843, 13.199], [2.235, 10.035, 12.826], [2.002, 10.066, 10.198], [6.742, 6.396, 11.443], [2.905, 9.26, 7.754], [4.107, 8.535, 10.005], [6.653, 2.671, 10.318], [2.693, 8.888, 9.303], [1.441, 1.63, 7.457], [7.373, 2.01, 5.941], [2.531, 6.176, 7.471], [7.741, 3.559, 6.392], [5.068, 5.57, 7.751], [2.299, 7.861, 5.53], [6.284, 1.317, 8.212], [1.126, 9.941, 11.624], [1.245, 3.111, 9.768], [7.823, 6.545, 12.679], [3.284, 4.171, 12.191], [4.505, 8.904, 12.649], [8.574, 0.166, 7.483], [5.166, 9.02, 11.133], [7.752, 3.458, 8.048], [1.196, 6.593, 14.426], [6.663, 1.061, 9.815], [3.775, 5.544, 11.482], [3.199, 9.069, 13.702], [7.122, 0.737, 6.956], [2.515, 6.272, 5.853], [0.587, 4.054, 7.476], [10.359, 6.673, 13.478], [3.623, 9.752, 15.105], [3.655, 5.388, 9.891], [2.121, 0.061, 5.553], [1.067, 1.28, 5.888], [4.48, 5.389, 16.975], [4.037, 5.784, 5.376], [10.129, 0.573, 5.553], [1.703, 7.61, 9.392], [3.575, 5.255, 8.305], [0.416, 9.106, 6.978], [7.254, 5.304, 10.304], [7.108, 8.424, 6.557], [0.711, 3.527, 12.261], [5.492, 5.781, 6.19], [1.964, 9.177, 6.428], [6.428, 7.963, 11.028], [2.664, 6.665, 11.853], [1.657, 3.068, 8.193], [7.347, 8.009, 8.116], [0.206, 3.923, 10.752], [5.29, 5.831, 11.967], [6.373, 9.893, 6.398], [1.752, 5.12, 14.114], [2.562, 2.662, 14.152], [8.826, 7.098, 13.877], [0.985, 2.749, 5.179], [1.237, 5.369, 5.305], [8.062, 0.436, 10.201], [6.233, 7.219, 5.924], [6.572, 4.59, 5.864], [0.334, 4.105, 5.876], [4.146, 4.866, 15.476], [9.09, 3.041, 18.897], [2.302, 8.146, 22.001], [0.539, 3.212, 23.816], [4.051, 7.032, 22.288], [5.797, 5.626, 21.802], [0.505, 4.652, 19.864], [5.008, 3.915, 17.509], [7.555, 0.405, 23.753], [4.349, 7.835, 18.422], [4.047, 3.216, 23.814], [0.546, 0.403, 23.759], [4.045, 1.781, 22.289], [0.508, 8.413, 11.698], [0.551, 7.029, 22.294], [9.206, 0.906, 19.6], [7.543, 3.215, 23.812], [3.443, 3.908, 19.64], [2.54, 8.519, 17.967], [0.802, 10.185, 15.858], [2.169, 0.282, 18.774], [9.293, 4.365, 23.389], [7.519, 0.178, 15.94], [5.522, 3.227, 19.348], [2.289, 0.369, 21.804], [9.239, 8.148, 19.227], [3.203, 1.636, 17.06], [9.324, 9.823, 15.945], [2.293, 4.364, 23.389], [2.218, 5.538, 19.652], [5.795, 2.897, 21.994], [8.933, 4.94, 19.829], [4.044, 5.656, 23.755], [0.541, 1.779, 22.287], [4.057, 8.464, 23.816], [3.839, 2.865, 15.681], [0.548, 1.781, 20.19], [5.796, 4.366, 23.383], [7.551, 8.465, 23.814], [5.802, 8.149, 21.992], [2.504, 10.215, 16.744], [4.324, 1.619, 20.093], [9.294, 5.625, 21.808], [2.251, 2.225, 19.187], [7.367, 1.593, 20.256], [9.304, 9.617, 23.385], [9.304, 8.147, 22.0], [3.749, 6.926, 20.125], [0.624, 6.528, 15.966], [5.226, 9.776, 17.574], [0.556, 8.462, 23.821], [8.845, 8.643, 14.324], [5.863, 0.095, 19.674], [1.996, 9.174, 19.95], [7.546, 1.781, 22.283], [5.804, 9.614, 23.384], [7.03, 4.328, 19.748], [9.518, 3.942, 16.207], [5.798, 0.372, 21.802], [7.542, 5.657, 23.761], [7.551, 7.032, 22.288], [4.048, 0.405, 23.757], [2.292, 2.893, 22.004], [9.3, 0.372, 21.798], [2.287, 5.621, 21.806], [10.495, 9.703, 19.714], [7.998, 6.886, 20.147], [9.322, 6.032, 18.118], [4.282, 9.332, 19.904], [0.545, 5.654, 23.766], [2.302, 9.614, 23.389], [1.247, 3.093, 17.665], [9.293, 2.899, 21.996], [7.819, 9.717, 19.409], [5.478, 6.636, 17.239], [8.571, 1.036, 12.462], [9.621, 5.738, 16.437], [6.015, 0.607, 16.634], [9.62, 1.059, 17.474], [2.313, 7.748, 14.208], [0.807, 7.35, 20.051], [3.409, 1.722, 11.0], [8.886, 8.691, 9.583], [10.055, 2.796, 17.468], [5.418, 1.737, 15.39], [7.316, 3.645, 14.536], [9.232, 8.491, 17.289], [6.133, 1.569, 18.14], [1.191, 7.005, 10.934], [3.163, 5.938, 17.808], [8.432, 6.161, 15.198]]}, "structure_after_r2SCAN": {"cell_angstrom": [10.5, 10.5, 29.0], "elements": "Si O Si O O O O O O Si O O Si O O O Si O O O Si O O O Si O O O O O Si O Si Si Si Si Si Si O O O O O Si Si O O O Si O O Si O Si Si O O Si O Si O O O O Si O O O O O Si O O O O Hf O O O O Hf O O Hf O Hf Hf O O O O O Hf O Hf O Hf O Hf Hf Hf O Hf O Hf O Hf O Hf O O Hf O O Hf O Hf O O O O O O Hf Hf Hf Hf O O O O Hf O O O O O O O O O Hf O O O O Tl Ge Ge O O O Tl Tl Ge O Tl O O Ge O O", "tags": "110101100111101110000000111110101111000111001001001010011001101110010001122221121222121211112112111212122211222112112211121112211222222211112212111111111111111111", "positions_angstrom": [[7.672, 3.802, 9.661], [5.568, 0.084, 10.643], [9.562, 9.841, 6.466], [0.292, 5.575, 10.528], [8.583, 8.67, 5.858], [9.147, 3.57, 10.37], [0.177, 0.68, 11.713], [3.155, 3.699, 8.021], [9.185, 4.072, 5.761], [1.999, 3.838, 13.137], [2.307, 10.02, 12.722], [1.987, 10.096, 10.139], [6.723, 6.403, 11.289], [2.905, 9.26, 7.754], [4.097, 8.539, 9.972], [6.64, 2.682, 10.311], [2.677, 8.892, 9.29], [1.441, 1.63, 7.457], [7.373, 2.01, 5.941], [2.531, 6.176, 7.471], [7.741, 3.559, 6.392], [5.068, 5.57, 7.751], [2.299, 7.861, 5.53], [6.284, 1.317, 8.212], [1.141, 9.972, 11.574], [1.23, 3.123, 9.761], [7.901, 6.499, 12.42], [3.273, 4.179, 12.148], [4.559, 8.85, 12.579], [8.574, 0.166, 7.483], [5.185, 9.021, 11.06], [7.752, 3.458, 8.048], [1.224, 6.568, 14.314], [6.678, 1.073, 9.808], [3.764, 5.562, 11.463], [3.243, 9.03, 13.587], [7.122, 0.737, 6.956], [2.515, 6.272, 5.853], [0.587, 4.054, 7.476], [10.43, 6.605, 13.293], [3.674, 9.732, 14.973], [3.639, 5.415, 9.879], [2.121, 0.061, 5.553], [1.067, 1.28, 5.888], [4.497, 5.334, 16.611], [4.037, 5.784, 5.376], [10.129, 0.573, 5.553], [1.699, 7.613, 9.38], [3.575, 5.255, 8.305], [0.416, 9.106, 6.978], [7.184, 5.303, 10.161], [7.108, 8.424, 6.557], [0.664, 3.594, 12.23], [5.492, 5.781, 6.19], [1.964, 9.177, 6.428], [6.431, 7.969, 10.92], [2.634, 6.66, 11.842], [1.657, 3.068, 8.193], [7.347, 8.009, 8.116], [0.184, 3.96, 10.712], [5.296, 5.853, 11.903], [6.373, 9.893, 6.398], [1.792, 5.083, 14.115], [2.508, 2.596, 14.014], [8.881, 7.085, 13.598], [0.985, 2.749, 5.179], [1.237, 5.369, 5.305], [8.079, 0.474, 10.204], [6.233, 7.219, 5.924], [6.572, 4.59, 5.864], [0.334, 4.105, 5.876], [4.306, 4.786, 15.098], [8.92, 2.963, 18.481], [2.121, 8.04, 21.601], [0.358, 3.106, 23.416], [3.87, 6.926, 21.888], [5.616, 5.52, 21.402], [0.379, 4.548, 19.429], [4.944, 3.855, 17.206], [7.374, 0.299, 23.353], [4.223, 7.758, 18.047], [3.866, 3.11, 23.415], [0.364, 0.297, 23.359], [3.864, 1.675, 21.89], [0.52, 8.455, 11.672], [0.37, 6.923, 21.895], [9.045, 0.82, 19.198], [7.362, 3.109, 23.412], [3.309, 3.833, 19.272], [2.398, 8.434, 17.603], [0.734, 10.173, 15.524], [1.986, 0.199, 18.462], [9.112, 4.259, 22.99], [7.372, -0.044, 15.594], [5.431, 3.089, 19.027], [2.108, 0.263, 21.405], [9.072, 8.062, 18.861], [3.17, 1.585, 16.854], [9.25, 9.786, 15.619], [2.112, 4.258, 22.99], [2.088, 5.438, 19.228], [5.614, 2.791, 21.595], [8.785, 4.836, 19.445], [3.862, 5.55, 23.356], [0.36, 1.673, 21.888], [3.876, 8.358, 23.416], [3.852, 2.799, 15.482], [0.356, 1.697, 19.8], [5.615, 4.26, 22.984], [7.37, 8.359, 23.414], [5.62, 8.043, 21.593], [2.383, 10.192, 16.482], [4.159, 1.517, 19.72], [9.113, 5.519, 21.409], [2.113, 2.147, 18.852], [7.175, 1.524, 19.853], [9.123, 9.511, 22.985], [9.124, 8.041, 21.601], [3.542, 6.862, 19.736], [0.564, 6.527, 15.814], [5.12, 9.644, 17.268], [0.375, 8.356, 23.422], [8.89, 8.642, 13.953], [5.706, -0.025, 19.28], [1.838, 9.055, 19.576], [7.365, 1.675, 21.884], [5.623, 9.508, 22.985], [6.898, 4.228, 19.44], [9.445, 3.911, 15.836], [5.617, 0.266, 21.402], [7.361, 5.551, 23.362], [7.37, 6.926, 21.889], [3.867, 0.299, 23.358], [2.111, 2.787, 21.604], [9.118, 0.266, 21.398], [2.106, 5.515, 21.406], [10.329, 9.614, 19.33], [7.821, 6.795, 19.773], [9.129, 5.972, 17.778], [4.111, 9.234, 19.542], [0.364, 5.548, 23.366], [2.121, 9.508, 22.99], [1.125, 2.946, 17.281], [9.112, 2.793, 21.596], [7.662, 9.634, 19.034], [5.466, 6.579, 16.939], [8.616, 1.104, 12.426], [9.554, 5.687, 16.131], [5.888, 0.449, 16.258], [9.459, 0.994, 17.069], [2.336, 7.737, 14.143], [0.627, 7.249, 19.671], [3.433, 1.708, 11.048], [8.9, 8.656, 9.581], [9.926, 2.726, 17.078], [5.335, 1.626, 15.036], [7.072, 3.856, 14.136], [9.167, 8.43, 16.928], [5.987, 1.444, 17.749], [1.164, 7.024, 10.917], [3.123, 5.852, 17.375], [8.402, 6.188, 14.906]]}, "run_times": ["melt and quench of 2 cells with the learned potential PET-MAD, 64 runs (162 atoms): 2,270 to 5,699 s each on 4 vCPUs (AMD EPYC, Intel Xeon).", "r²SCAN relaxation, 128 runs (162 atoms): 89 to 699 s each on 16 vCPUs (AMD EPYC, Intel Xeon).", "HSE06 single point, 4 runs (162 atoms): 408 to 1,136 s each on 16 vCPUs (AMD EPYC, Intel Xeon)."]}